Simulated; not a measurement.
{"formula": "Cr3TeBr7", "space_group": "P3m1", "property": "effective masses", "method": {"name": "r²SCAN+U+rVV10 without spin–orbit coupling or phonons, as the bare bands' conductivity masses, averaged over each edge's carriers at 300 K", "program": "The DFT code and BoltzTraP2 26.3.1"}, "notes": ["A carrier's mass is the harmonic mean over directions.", "The distance to the next band is the least at one k-point, among the states within 0.1 eV of the edge.", "The masses are averaged over magnetic domains.", "Spin–orbit coupling on its heavy atoms can change the masses markedly.", "The moments are held in their order, which a real crystal may have lost at 300 K. Another order, even of nearly the same energy, can halve or double a heavy mass.", "These masses can depend strongly on the U, and with the same U two codes differed by a quarter in one of our tests. Real carriers in such a crystal may hop as small polarons, which are left out.", "The remaining notes are on the crystal's structure and ground state.", "In our tests on five chlorides and bromides, the gap in r²SCAN with a U was up to 1.5 eV too narrow.", "With spin–orbit coupling a gap in r²SCAN+U+rVV10 is usually too narrow, so it needn't be nearer the real one than the gap without.", "r²SCAN+U+rVV10 can choose the wrong magnetic order, or give one to a crystal that really has none."], "caution": "Some of these results are doubtful; see the notes after them.", "values": {"electron_mass_mₑ": 1.7, "electron_masses_by_direction_mₑ": {"in the ab plane": 1.2, "along c": 49}, "electron_density_of_states_mass_mₑ": 4.1, "effective_density_of_conduction_states_at_300_K_per_cm3": 2.1e+20, "distance_to_the_next_conduction_band_of_its_spin_eV": 0.18, "hole_mass_mₑ": 3.0, "hole_masses_by_direction_mₑ": {"in the ab plane": 7.6, "along c": 1.4}, "hole_density_of_states_mass_mₑ": 5.2, "effective_density_of_valence_states_at_300_K_per_cm3": 3e+20, "distance_to_the_next_valence_band_of_its_spin_eV": 0.0}, "structure": {"cell": {"a": 7.404, "c": 6.201}, "sites": [["Cr", "3d", 0.1677, 0.8323, 0], ["Te", "1a", 0, 0, 0.2597], ["Br", "1b", "1/3", "2/3", 0.7473], ["Br", "3d", 0.4941, 0.5059, 0.2276], ["Br", "3d", 0.8386, 0.1614, 0.7757]], "relaxed_in": "r²SCAN+U+rVV10 (U = 1 eV on Cr)", "starting_structure": "a calculated one, made by putting other elements into a structure from the Materials Project or the Crystallography Open Database and relaxing it with the learned potential PET-OMat"}, "ground_state": {"method": "r²SCAN+U+rVV10", "program": "dft", "energy_above_hull_meV_per_atom": 9, "magnetic_order": "antiferromagnetic"}, "notes_on_the_results": {"notes": ["The magnetic cell is twice as large as the crystal's primitive cell. That folds the bands, so the next band can be the same one, brought from another wavevector.", "The remaining notes are on the crystal's structure and ground state.", "In its magnetic order, a distortion strains the crystal by up to 0.3% and shifts atoms by up to 0.01 Å, which is averaged out in the structure that is given."], "on_the_method": {"known_error": "We have no test on magnets or on bands as narrow as its holes', whose masses depend strongly on the functional and the U, and whose real carriers often hop as small polarons."}}, "run_times": {"this_property": ["r²SCAN+U+rVV10 single point with band energies, 6 runs (22 atoms, 90 k-points, spin-polarised): from 26 s (bands at 2 k-points) to 4.5 min (bands at 320 k-points) on 16 vCPUs (AMD EPYC), summing to 15 min.", "BoltzTraP2, band interpolation and Boltzmann transport (22 atoms, 24 bands, 483 irreducible k-points): 6 s on 4 vCPUs (AMD EPYC).", "Together these used 4.0 vCPU-hours."]}}